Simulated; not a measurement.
{"subject": "2H-WS₂ with Nb on 3.12% of the W sites (5.7×10²⁰ cm⁻³)", "series": ["Dopants on 3.12% of the W sites of 2H-WS₂ (5.7×10²⁰ cm⁻³)", "Nb on W in 2H-WS₂"], "host": {"name": "2H-WS₂", "space_group": "P6_3/mmc", "conventional_vectors_ang": {"a": [3.17, 0.0, 0.0], "b": [-1.585, 2.746, 0.0], "c": [0.0, 0.0, 12.494]}, "about": "Its lattice was relaxed beforehand in our DFT code, with r²SCAN+rVV10. It's the bulk layered crystal, and not a monolayer. Where the cell has several layers, only one holds a dopant.", "conduction_edge_at": "0.53 of the way from Γ to K", "valence_edge_at": "Γ"}, "cell": {"about": "One neutral dopant in a periodic cell with the undoped lattice, so the dopants form an ordered array, all of them substitutional, with no pairs, clusters or compensating defects. It doesn't show whether so much can be dissolved, or how much of it would be active in a real sample. In particular, one neutral dopant can't form a negative DX centre by taking another's electron.", "formula": "W31S64Nb", "nearest_dopants_apart_ang": 12.5, "vectors_ang": [[0.0, 0.0, 12.494], [6.341, 10.983, 0.0], [-6.341, 10.983, 0.0]]}, "structure": {"method": "r²SCAN+rVV10 in VASP 6.6.1 (our patched build), on a k-mesh of 3×3×3, through Γ, with our own optimiser. PBEsol first relaxed 6 starts with no symmetry in a cell of 72 atoms: the dopant on its site, with its neighbours moved out or in, with a bond broken in either of two ways, and shaken. r²SCAN+rVV10 then relaxed the lowest few there, each with the symmetry that it nearly had, and the best once more with no symmetry and a bond stretched. The lowest, and up to three others that might be lower at this concentration, were then relaxed in this cell. A form with less symmetry is taken only if it's lower by about 0.03 eV. In r²SCAN+rVV10, a dopant whose valence differs from the replaced atom's began with a moment, and unless one is given lost it, or was lower without it. A hybrid's own relaxation, which wasn't run, might trap a carrier that this leaves free.", "site": "W site, beside 6 S", "point_group": "-6m2", "keeps_the_site's_symmetry": true, "dopant's_move_ang": 0.0, "bonds_ang": ["S 2.447", "S 2.447", "S 2.447", "S 2.447", "S 2.447", "S 2.447"], "the_replaced_atom's_bonds_ang": ["S 2.409", "S 2.409", "S 2.409", "S 2.409", "S 2.409", "S 2.409"], "atoms_near_the_dopant_ang": ["Nb 0.000 0.000 0.000", "S 0.000 1.870 1.578", "S 0.000 1.870 -1.578", "S 1.619 -0.935 1.578", "S 1.619 -0.935 -1.578", "S -1.619 -0.935 1.578", "S -1.619 -0.935 -1.578", "W -1.586 2.760 0.000", "W 1.597 -2.753 0.000", "W 1.586 2.760 0.000", "W 3.183 -0.006 0.000", "W -1.597 -2.753 0.000", "W -3.183 -0.006 0.000", "S 3.169 1.830 1.560", "S 3.169 1.830 -1.560", "S -3.169 1.830 1.560", "S -3.169 1.830 -1.560", "S 0.000 -3.659 1.560", "S 0.000 -3.659 -1.560"]}, "lattice_strain": {"method": "r²SCAN+rVV10 in VASP 6.6.1 (our patched build): the doped cell's stress, less the undoped cell's and corrected for the plane waves' cutoff and the forces left on its atoms, over the host's stiffness. This is the strain that would free the cell, to first order, averaged over the dopant's orientations. It includes the free carriers' own effect. The bands below are at the undoped lattice, and the gap's further change is the undoped host's under this strain, in r²SCAN+rVV10.", "known_error": "Against measured lattices, for 17 dopants in Si, Ge, diamond, GaAs, GaSb and two oxides, the median error in the strain over the dopants' density was 0.25 Å³, or 9%, with every sign right, which passed our check. In those oxides, Nb's in SrTiO₃ was 1% too large, and Sn's in In₂O₃ 37% too small. It has no layered host.", "mean_linear_strain_percent": -0.056, "by_axis_percent": {"across c": 0.245, "along c": -0.659}, "linear_strain_over_the_dopants'_density_ang3": -0.98, "gap's_further_change_eV": -0.037}, "bands": {"method": "Each method is a self-consistent run in VASP 6.6.1 (our patched build) on the structure above, with a Gaussian smearing of 0.08 eV and no spin–orbit coupling. Our own script unfolds its orbitals by projecting them on the host's Bloch states. A doped cell's band edge is where most of the weight of the host's edge state has gone, so the dopant's own states may lie in the gap beyond it. Where the dopant splits degenerate states, an edge or valley is the mean of those that fold onto one k-point of the cell. Changes are from the same cell with no dopant, and an edge's own shift is against the mean potential at the cores of the host's atoms beyond the dopant's neighbours. A share on an atom is that of the weight within all the atoms' spheres. Carriers count as free where over half of their orbital (or 35%, if that gives a whole number of them) lies on the host's few states nearest the edge, or nearly all on its nearest dozen, and the edge itself holds some. Two filled orbitals that share one such state evenly count as one. The plane waves reach 330 eV, with the PAW files Nb_sv, S_GW and W_sv. The undoped host's Fermi surface for that many carriers comes from fine k-meshes of its primitive cell, in the same method, at 0 K, and gives the rigid bands' values. The unfolded band's shift and slope at one pair of k-points then give the values with the dopant, and those with the same carriers in a uniform background in its place. Those points lie away from the array's Bragg planes, on HSE06's surface for the nearest of 0.5, 1, 2 or 3 carriers in the cell. An ordered array also slows an orbital just by mixing in the host's states that it folds nearby, as a random alloy wouldn't. So the slope is divided by that which the same mixture of up to 14 of the nearest would have in the rigid bands. The Fermi level and the edges keep the array's repulsion between those states, except among nearly level ones, whose mean is taken. The optical mass is ne²/ε₀ωp², with ωp unscreened, so a measured plasma edge lies lower by about √ε∞. It has no enhancement by phonons. None of these functionals has the carriers' dynamical screening, which narrows a real doped crystal's gap, and only the hybrid has part of their exchange. The array folds host states near the valence edge onto each other, and the dopant's self-consistent potential mixes them. The scattering potential is the root-mean-square matrix element between those that first become nearly level, about 0.52 eV from the edge and 0.57 Å⁻¹ apart, times the cell's volume. Where a second band is nearly level at the same wavevector, the mean includes the element with it too, which may be zero by symmetry. In the Born approximation the rate of scattering between them goes as its square. It isn't a mobility, and says nothing of scattering between other states. It's left out where the dopant mixes them strongly with further levels.", "known_error": "The masses missed our check against measured plasma energies: for 10 pairs of host and dopant, HSE06's median error was 32%, and the meta-GGAs' 19 to 34%. In HSE06, Mo in In₂O₃ got no mass, and counts as a miss. P in Ge was within 1%, Sn in In₂O₃ about 10% too light, C in GaAs 45% too heavy, and Nb in SrTiO₃ 65% too light. Two labs' masses for Al in ZnO themselves differ by a factor of 1.8. The rise of the absorption edge, or of the Fermi level over the valence edge, missed our check: for 10 donors in oxides and GaN, HSE06's was always above the measured one, by a median of 0.24 eV, or 82%, and the meta-GGAs' by 0.23 to 0.29 eV. It had the right order in 39 of the 41 pairs of one lab's samples that differ by over 0.05 eV. The gap's narrowing by carriers missed our check: for Si in β-Ga₂O₃ and Zn in GaAs, HSE06 gave only about 12% of that inferred from measurements, and the meta-GGAs about 5%. In our tests on F in ZnO and Al in Si, a cutoff of 620 eV with finer grids moved the meta-GGAs' change of gap, Fermi level and mass by at most 1%. For Al in 54 atoms of Si, a finer k-mesh moved HSE06's by 3%, 1% and under 1%. The array's shape matters. For 147 dopants in two shapes of cell, scaled to one concentration, r²SCAN's change of gap differed by a median of 0.012 eV (28% of it), and for one in ten by over 0.04 eV, or more than its own size. Between two shapes of cell, for 120 donors and acceptors in r²SCAN, the dopant's effect on the Fermi level differed by a median of 0.006 eV (2% of its depth), and for one in ten by over 0.04 eV (9%). Its effect on the mass differed by under 4% of the mass for nine in ten. ", "HSE06, a screened hybrid": {"k_mesh": "2×2×2, shifted off Γ", "spin": "It was run without spin.", "outcome": "Each dopant gives 1 free hole to the host's valence band, or 5.7×10²⁰ cm⁻³.", "undoped_gap_eV": 1.576, "gap_change_eV": -0.087, "conduction_edge": {"shift_eV": 0.029, "weight_kept_percent": 98, "on_the_dopant_percent": 0.8}, "valence_edge": {"shift_eV": 0.116, "weight_kept_percent": 97, "on_the_dopant_percent": 3.2}, "next_valleys": [{"band": "conduction", "at": "0.25 of the way from K to H", "from_the_edge_when_undoped_eV": 0.119, "change_eV": 0.016}], "free_holes": {"with_the_dopant": {"fermi_level_below_the_valence_edge_eV": 0.362, "fermi_level_below_the_conduction_edge_eV": 1.85, "optical_mass_in_electron_masses": 0.679, "unscreened_plasma_energy_eV": 1.08}, "undoped_in_a_uniform_background": {"gap_change_eV": -0.045, "fermi_level_below_the_valence_edge_eV": 0.395, "optical_mass_in_electron_masses": 0.672, "unscreened_plasma_energy_eV": 1.09}, "undoped_with_rigid_bands": {"fermi_level_below_the_valence_edge_eV": 0.382, "optical_mass_in_electron_masses": 0.692, "optical_mass_by_axis": {"across c": 0.658, "along c": 0.772}, "unscreened_plasma_energy_eV": 1.07, "states_at_the_fermi_level_per_eV_cm3": 2.5e+21}}, "band_at_the_fermi_surface": {"slope_over_the_undoped_band's": 1.02, "with_only_the_seven_nearest_put_down_to_the_array": 0.98, "with_the_array's_own_slowing": 0.86, "weight_kept_percent": 85, "on_the_dopant_percent": 6.0, "mostly_in_its_shell": "d", "on_the_replaced_atom_when_undoped_percent": 2.1}, "scattering_potential_for_holes_eV_ang3": 110.0}, "r²SCAN, a meta-GGA": {"k_mesh": "4×4×4, shifted off Γ", "spin": "It was run without spin.", "outcome": "Each dopant gives 1 free hole to the host's valence band, or 5.7×10²⁰ cm⁻³.", "undoped_gap_eV": 1.149, "gap_change_eV": -0.034, "conduction_edge": {"shift_eV": 0.027, "weight_kept_percent": 98, "on_the_dopant_percent": 0.7}, "valence_edge": {"shift_eV": 0.061, "weight_kept_percent": 97, "on_the_dopant_percent": 3.0}, "next_valleys": [{"band": "conduction", "at": "0.25 of the way from K to H", "from_the_edge_when_undoped_eV": 0.168, "change_eV": 0.014}], "free_holes": {"with_the_dopant": {"fermi_level_below_the_valence_edge_eV": 0.328, "fermi_level_below_the_conduction_edge_eV": 1.443, "optical_mass_in_electron_masses": 0.756, "unscreened_plasma_energy_eV": 1.02}, "undoped_in_a_uniform_background": {"gap_change_eV": 0.007, "fermi_level_below_the_valence_edge_eV": 0.356, "optical_mass_in_electron_masses": 0.743, "unscreened_plasma_energy_eV": 1.03}, "undoped_with_rigid_bands": {"fermi_level_below_the_valence_edge_eV": 0.357, "optical_mass_in_electron_masses": 0.741, "optical_mass_by_axis": {"across c": 0.703, "along c": 0.83}, "unscreened_plasma_energy_eV": 1.03, "states_at_the_fermi_level_per_eV_cm3": 2.6e+21}, "rigid_bands'_change_with_spin_orbit_coupling": {"fermi_level's_depth_eV": -0.001, "optical_mass_percent": 1}}, "band_at_the_fermi_surface": {"slope_over_the_undoped_band's": 0.98, "with_only_the_seven_nearest_put_down_to_the_array": 0.95, "with_the_array's_own_slowing": 0.84, "weight_kept_percent": 86, "on_the_dopant_percent": 5.7, "mostly_in_its_shell": "d", "on_the_replaced_atom_when_undoped_percent": 2.1}, "scattering_potential_for_holes_eV_ang3": 87.0}, "TASK, a meta-GGA made for band gaps": {"k_mesh": "4×4×4, shifted off Γ", "spin": "It was run without spin.", "outcome": "Each dopant gives 1 free hole to the host's valence band, or 5.7×10²⁰ cm⁻³.", "undoped_gap_eV": 1.374, "gap_change_eV": -0.045, "conduction_edge": {"shift_eV": 0.025, "weight_kept_percent": 97, "on_the_dopant_percent": 0.6}, "valence_edge": {"shift_eV": 0.07, "weight_kept_percent": 97, "on_the_dopant_percent": 3.1}, "next_valleys": [{"band": "conduction", "at": "0.25 of the way from K to H", "from_the_edge_when_undoped_eV": 0.022, "change_eV": 0.022}], "free_holes": {"with_the_dopant": {"fermi_level_below_the_valence_edge_eV": 0.339, "fermi_level_below_the_conduction_edge_eV": 1.668, "optical_mass_in_electron_masses": 0.726, "unscreened_plasma_energy_eV": 1.04}, "undoped_in_a_uniform_background": {"gap_change_eV": 0.004, "fermi_level_below_the_valence_edge_eV": 0.371, "optical_mass_in_electron_masses": 0.717, "unscreened_plasma_energy_eV": 1.05}, "undoped_with_rigid_bands": {"fermi_level_below_the_valence_edge_eV": 0.371, "optical_mass_in_electron_masses": 0.717, "optical_mass_by_axis": {"across c": 0.675}, "unscreened_plasma_energy_eV": 1.05, "states_at_the_fermi_level_per_eV_cm3": 2.5e+21}}, "band_at_the_fermi_surface": {"slope_over_the_undoped_band's": 0.99, "with_only_the_seven_nearest_put_down_to_the_array": 0.95, "with_the_array's_own_slowing": 0.83, "weight_kept_percent": 85, "on_the_dopant_percent": 5.8, "mostly_in_its_shell": "d", "on_the_replaced_atom_when_undoped_percent": 2.1}, "scattering_potential_for_holes_eV_ang3": 94.0}, "LAK, a meta-GGA made for gaps and bonding": {"k_mesh": "4×4×4, shifted off Γ", "spin": "It was run without spin.", "outcome": "Each dopant gives 1 free hole to the host's valence band, or 5.7×10²⁰ cm⁻³.", "undoped_gap_eV": 1.193, "gap_change_eV": -0.039, "conduction_edge": {"shift_eV": 0.028, "weight_kept_percent": 98, "on_the_dopant_percent": 0.7}, "valence_edge": {"shift_eV": 0.067, "weight_kept_percent": 97, "on_the_dopant_percent": 3.0}, "next_valleys": [{"band": "conduction", "at": "0.25 of the way from K to H", "from_the_edge_when_undoped_eV": 0.163, "change_eV": 0.017}], "free_holes": {"with_the_dopant": {"fermi_level_below_the_valence_edge_eV": 0.339, "fermi_level_below_the_conduction_edge_eV": 1.493, "optical_mass_in_electron_masses": 0.734, "unscreened_plasma_energy_eV": 1.04}, "undoped_in_a_uniform_background": {"gap_change_eV": 0.003, "fermi_level_below_the_valence_edge_eV": 0.368, "optical_mass_in_electron_masses": 0.721, "unscreened_plasma_energy_eV": 1.05}, "undoped_with_rigid_bands": {"fermi_level_below_the_valence_edge_eV": 0.368, "optical_mass_in_electron_masses": 0.72, "optical_mass_by_axis": {"across c": 0.689, "along c": 0.792}, "unscreened_plasma_energy_eV": 1.05, "states_at_the_fermi_level_per_eV_cm3": 2.6e+21}}, "band_at_the_fermi_surface": {"slope_over_the_undoped_band's": 0.98, "with_only_the_seven_nearest_put_down_to_the_array": 0.95, "with_the_array's_own_slowing": 0.84, "weight_kept_percent": 86, "on_the_dopant_percent": 5.7, "mostly_in_its_shell": "d", "on_the_replaced_atom_when_undoped_percent": 2.1}, "scattering_potential_for_holes_eV_ang3": 87.0}}, "run_times": ["PBEsol relaxation of a doped cell in VASP, 6 runs (72 atoms): 330 to 995 s each on 16 vCPUs (AMD EPYC).", "r²SCAN+rVV10 relaxation of a doped cell in VASP, 3 runs (72 to 96 atoms): 750 to 4,067 s each on 32 vCPUs (AMD EPYC).", "r²SCAN bands of the doped cell in VASP (96 atoms): 1,465 s on 32 vCPUs (AMD EPYC).", "r²SCAN+rVV10 stress of the doped cell in VASP (96 atoms): 1,055 s on 32 vCPUs (AMD EPYC).", "r²SCAN+rVV10 stress of the undoped cell in VASP (96 atoms): 2,133 s on 32 vCPUs (AMD EPYC).", "r²SCAN bands of the undoped cell in VASP (96 atoms): 1,157 s on 32 vCPUs (Intel Xeon).", "r²SCAN bands of the undoped cell with carriers in a uniform background in VASP (96 atoms): 1,119 s on 32 vCPUs (AMD EPYC).", "TASK bands of the doped cell in VASP (96 atoms): 1,233 s on 32 vCPUs (AMD EPYC).", "TASK bands of the undoped cell in VASP (96 atoms): 882 s on 32 vCPUs (AMD EPYC).", "TASK bands of the undoped cell with carriers in a uniform background in VASP (96 atoms): 948 s on 32 vCPUs (AMD EPYC).", "LAK bands of the doped cell in VASP (96 atoms): 2,114 s on 32 vCPUs (Intel Xeon).", "LAK bands of the undoped cell in VASP (96 atoms): 784 s on 32 vCPUs (Intel Xeon).", "LAK bands of the undoped cell with carriers in a uniform background in VASP (96 atoms): 858 s on 32 vCPUs (AMD EPYC).", "HSE06 bands of the doped cell in VASP (96 atoms): 15,361 s on 32 vCPUs (AMD EPYC).", "HSE06 bands of the undoped cell in VASP (96 atoms): 10,713 s on 32 vCPUs (Intel Xeon).", "HSE06 bands of the undoped cell with carriers in a uniform background in VASP (96 atoms): 14,521 s on 32 vCPUs (Intel Xeon)."]}